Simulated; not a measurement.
{"formula": "Mn3Rh12Ir", "space_group": "P4/mmm", "property": "altermagnetism and spin splitting", "method": {"name": "r²SCAN", "program": "dft", "known_error": "Its classing of a given order agreed with a second analysis for all 137 antiferromagnets in our tests, so it is as sure as the calculated order and structure."}, "notes": ["The values leave out spin–orbit coupling.", "The remaining notes are on the crystal's structure and ground state.", "r²SCAN can give a metal moments that are too large, or that the real one lacks, and can choose the wrong order."], "values": {"is_altermagnet": false, "largest_spin_moment_within_a_sphere_μB": 3.75}, "structure": {"cell": {"a": 3.796, "c": 15.269}, "sites": [["Mn", "1a", 0, 0, 0], ["Mn", "2g", 0, 0, 0.249], ["Rh", "1c", 0.5, 0.5, 0], ["Rh", "1d", 0.5, 0.5, 0.5], ["Rh", "2h", 0.5, 0.5, 0.2496], ["Rh", "4i", 0, 0.5, 0.1247], ["Rh", "4i", 0, 0.5, 0.3762], ["Ir", "1b", 0, 0, 0.5]], "relaxed_in": "r²SCAN", "starting_structure": "a calculated one from the Alexandria database"}, "ground_state": {"method": "r²SCAN", "program": "dft", "energy_above_hull_meV_per_atom": 14, "magnetic_order": "antiferromagnetic"}, "notes_on_the_results": {"notes": ["In the calculated order, spins are opposed in all of the Mn1–Mn2 pairs at 3.80 Å and in none of the Mn1–Mn1 pairs at 5.37 Å. An element's sites are numbered as they come in the structure. The real crystal's pattern can be another.", "It isn't an altermagnet, since a translation takes one spin's atoms to the other's, which makes the two spins' bands the same at every k-point. None of the orders that were searched is one."]}}